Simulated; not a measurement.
{"formula": "CrAsTe4", "space_group": "P2/m", "property": "electric field gradients and quadrupole couplings", "method": {"name": "r²SCAN+rVV10", "program": "dft", "known_error": "In our tests on 74 crystals, none a known magnet or with a U, 83 quadrupole couplings lay typically 10% from the measured ones, but small ones can be far off, and in four salts with nearly degenerate d orbitals Fe's Mössbauer splittings were mostly 1.6 to 3 times too large."}, "notes": ["The gradients are for atoms at rest. Vzz is the tensor's principal value of largest size. A coupling is the size of eQVzz/h, for the isotope's tabulated quadrupole moment Q (Stone, IAEA, INDC(NDS)-0833, 2021). A site's number counts its element's sites in the structure's order.", "Spin–orbit coupling is left out, which can move the gradients at and beside Te. In our tests it moved some heavy elements' by next to nothing, and Bi's in Bi₂Se₃ by over half.", "The gradients are those of the magnetic state, whose order, uneven filling of the orbitals or slight distortion can give a site a gradient or an asymmetry that the structure's symmetry forbids. Where it makes a site's atoms differ, the largest is given. An NQR line leaves out the hyperfine field of that order, which would split it.", "The remaining notes are on the crystal's structure and ground state.", "r²SCAN+rVV10 can give a metal moments that are too large, or that the real one lacks, and can choose the wrong order."], "caution": "Some of these results are doubtful; see the notes after them.", "values": {"sites": {"Cr": {"Vzz_1e21_V_per_m2": -1.84, "asymmetry": 0.11, "isotope": "53Cr", "quadrupole_coupling_size_MHz": 6.67, "highest_NQR_line_MHz": 3.34}, "As": {"Vzz_1e21_V_per_m2": 2.71, "asymmetry": 0.24, "Vzz_axis": "at 44° to its shortest bond (to Te)", "isotope": "75As", "quadrupole_coupling_size_MHz": 20.3, "highest_NQR_line_MHz": 10.3}, "Te1": {"Vzz_1e21_V_per_m2": -23.3, "asymmetry": 0.14}, "Te2": {"Vzz_1e21_V_per_m2": 39.9, "asymmetry": 0.26}}}, "structure": {"cell": {"a": 5.806, "b": 3.914, "c": 7.13, "beta": 94.77}, "sites": [["Cr", "1a", 0, 0, 0], ["As", "1f", 0, 0.5, 0.5], ["Te", "2m", 0.2663, 0, 0.3247], ["Te", "2n", 0.2638, 0.5, 0.8593]], "relaxed_in": "r²SCAN+rVV10", "starting_structure": "a calculated one from the Alexandria database"}, "ground_state": {"method": "r²SCAN+rVV10", "program": "dft", "energy_above_hull_meV_per_atom": 53, "magnetic_order": "antiferromagnetic"}, "notes_on_the_results": {"notes": ["By Löwdin's projections, As's p orbital along the axis of Vzz holds 1.01 electrons, and the two across it 1.04 each on average. These counts move charge from anions to cations, so they compare only between sites with like neighbours, and to about 0.03 electron. In our tests an imbalance of under 0.2 electron followed the gradient poorly.", "At Cr, Te1 and Te2, a coarser mesh of k-points may change the gradient by up to a quarter, or by 0.04 × 10²¹ V/m² where it is small."]}, "run_times": {"this_property": ["r²SCAN+rVV10 single point with electric field gradients, 2 runs (12 atoms, spin-polarised): 46 s (280 k-points) and 64 s (576 k-points) on 16 vCPUs (AMD EPYC).", "r²SCAN+rVV10 single point (12 atoms, 270 k-points, spin-polarised): 43 s on 16 vCPUs (AMD EPYC).", "Together these used 41 vCPU-minutes."]}}